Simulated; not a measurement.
{"formula": "CaAgAsO4", "space_group": "Cmcm", "property": "phonon spectrum", "method": {"name": "harmonic phonons by finite displacements in r²SCAN", "program": "The DFT code for the forces and phonopy 4.13 for the interpolation, with our own scripts for the force constants and sums", "known_error": "In our tests of r²SCAN on insulators without moments, the highest optical frequency at Γ, without any longitudinal shift, was typically 1.3% from the measured one (91 crystals) and the entropy at 298 K 1.2% (62), with nine in ten within about 6 and 4%, but one soft polar mode was 30% too low."}, "notes": ["The force constants are from frozen waves at 6 distinct wavevectors, on a superlattice that is at least 11 Å across.", "The LO–TO splitting is from Born charges and ε∞ found by perturbation theory with r²SCAN.", "The optical frequencies at Γ are without the shift of the longitudinal modes.", "The sums over the modes are given whether or not the crystal survives to each temperature, and leave out anharmonicity and thermal expansion.", "An instability between the calculated wavevectors could be missed, as could a weak one to a uniform strain.", "The Debye temperature is that of a Debye spectrum with the same mean frequency, and can lie far from the usual one, which rests on the sound waves.", "The dispersion's lines are in the reciprocal axes of the conventional cell, and run from Γ up to the wave that doubles the primitive cell. A point with * is interpolated, which is least sure for the lowest branches, and can make a real mode imaginary. At ζ = 0 the longitudinal modes have their shift for that direction.", "Wavevectors q are in the reciprocal axes of the conventional cell. After ≡ comes the shortest equivalent one.", "The remaining notes are on the crystal's structure and ground state.", "r²SCAN puts Cu's and Ag's filled d levels too high, so such a compound's gap is typically 0.8 to 1.5 eV too narrow, and can close."], "values": {"has_imaginary_modes": false, "highest_frequency_cm-1": 894, "optical_frequencies_at_gamma_cm-1": [37, 48, 55, 72, 82, 113, 118, 122, 156, 162, 176, 178, 195, 196, 215, 218, 228, 256, 279, 290, 299, 331, 332, 339, 347, 356, 373, 410, 415, 415, 445, 749, 754, 784, 791, 820, 842, 849, 855], "highest_longitudinal_frequency_at_gamma_cm-1": 894, "frequencies_at_zone_boundary_cm-1": {"q = (1, 0, 0) ≡ (0, 1, 0)": [20, 45, 48, 52, 81, 82, 84, 89, 102, 113, 142, 145, 163, 168, 180, 183, 188, 227, 230, 231, 245, 270, 278, 292, 320, 322, 347, 355, 366, 405, 423, 430, 444, 458, 751, 755, 807, 808, 830, 834, 845, 873], "q = (1/2, 1/2, 0)": [26, 41, 48, 52, 80, 87, 92, 106, 107, 139, 145, 166, 172, 178, 183, 189, 203, 211, 212, 225, 250, 281, 284, 285, 335, 342, 346, 364, 369, 384, 410, 412, 442, 448, 767, 777, 779, 812, 827, 838, 846, 866], "q = (0, 0, 1/2)": [42, 42, 57, 57, 88, 88, 104, 104, 117, 117, 128, 128, 148, 148, 187, 187, 225, 225, 226, 226, 237, 237, 299, 299, 324, 324, 353, 353, 359, 359, 422, 422, 461, 461, 751, 751, 786, 786, 843, 843, 876, 876], "q = (1, 0, 1/2) ≡ (0, 1, 1/2)": [46, 46, 76, 76, 77, 77, 98, 98, 131, 131, 138, 138, 151, 151, 191, 191, 204, 204, 216, 216, 231, 231, 279, 279, 329, 329, 355, 355, 374, 374, 418, 418, 469, 469, 753, 753, 804, 804, 841, 841, 855, 855], "q = (1/2, 1/2, 1/2)": [49, 49, 79, 79, 95, 95, 124, 124, 133, 133, 142, 142, 164, 164, 195, 195, 200, 200, 211, 211, 234, 234, 275, 275, 344, 344, 359, 359, 368, 368, 420, 420, 448, 448, 774, 774, 787, 787, 838, 838, 860, 860]}, "dispersion_cm-1": {"(ζ, 0, 0)": {"ζ = 0": [0, 0, 0, 37, 48, 68, 72, 82, 113, 118, 128, 156, 162, 176, 178, 195, 196, 215, 218, 256, 279, 290, 294, 299, 332, 339, 347, 356, 373, 377, 410, 415, 415, 445, 754, 784, 791, 820, 822, 842, 849, 855], "ζ = 1/2*": [32, 33, 47, 52, 61, 83, 104, 123, 125, 136, 137, 148, 170, 178, 189, 202, 208, 211, 217, 217, 249, 273, 277, 289, 335, 343, 344, 364, 369, 392, 405, 421, 434, 445, 767, 772, 788, 817, 826, 838, 846, 858], "ζ = 1": [20, 45, 48, 52, 81, 82, 84, 89, 102, 113, 142, 145, 163, 168, 180, 183, 188, 227, 230, 231, 245, 270, 278, 292, 320, 322, 347, 355, 366, 405, 423, 430, 444, 458, 751, 755, 807, 808, 830, 834, 845, 873]}, "(0, ζ, 0)": {"ζ = 0": [0, 0, 0, 37, 48, 55, 72, 82, 113, 122, 124, 156, 162, 176, 178, 195, 196, 215, 218, 228, 279, 290, 299, 308, 331, 332, 339, 347, 356, 381, 415, 415, 445, 470, 749, 754, 791, 805, 820, 842, 849, 894], "ζ = 1/2*": [27, 32, 34, 49, 63, 84, 86, 100, 112, 116, 125, 145, 159, 159, 166, 176, 208, 223, 226, 229, 270, 283, 284, 296, 324, 327, 349, 353, 361, 395, 414, 415, 452, 465, 749, 755, 798, 808, 823, 842, 843, 886], "ζ = 1": [20, 45, 48, 52, 81, 82, 84, 89, 102, 113, 142, 145, 163, 168, 180, 183, 188, 227, 230, 231, 245, 270, 278, 292, 320, 322, 347, 355, 366, 405, 423, 430, 444, 458, 751, 755, 807, 808, 830, 834, 845, 873]}, "(0, 0, ζ)": {"ζ = 0": [0, 0, 0, 37, 48, 55, 72, 82, 113, 118, 122, 156, 162, 176, 178, 195, 196, 218, 228, 247, 256, 279, 290, 307, 331, 332, 339, 347, 356, 373, 410, 415, 445, 468, 749, 754, 784, 791, 842, 849, 855, 887], "ζ = 1/4*": [29, 31, 46, 62, 64, 73, 75, 97, 111, 120, 122, 128, 163, 170, 179, 201, 206, 213, 233, 235, 250, 257, 296, 302, 325, 329, 346, 351, 356, 368, 415, 419, 451, 467, 750, 753, 784, 789, 842, 845, 864, 885], "ζ = 1/2": [42, 42, 57, 57, 88, 88, 104, 104, 117, 117, 128, 128, 148, 148, 187, 187, 225, 225, 226, 226, 237, 237, 299, 299, 324, 324, 353, 353, 359, 359, 422, 422, 461, 461, 751, 751, 786, 786, 843, 843, 876, 876]}}, "density_of_states": {"bin_width_cm-1": 50, "percent_of_modes": [6, 10, 11, 11, 11, 7, 6, 8, 7, 3, 0, 0, 0, 0, 0, 8, 8, 3]}, "mean_frequency_cm-1": 336, "mean_frequency_by_element_cm-1": {"Ag": 82, "Ca": 216, "As": 323, "O": 433}, "debye_temperature_of_the_mean_frequency_K": 644, "widest_gap_cm-1": 278, "branch_groups": [{"branches": 24, "range_cm-1": [0, 308], "kinetic_energy_percent": {"O": 37, "Ag": 25, "Ca": 23, "As": 15}}, {"branches": 10, "range_cm-1": [320, 471], "kinetic_energy_percent": {"O": 83, "As": 12}}, {"branches": 8, "range_cm-1": [749, 894], "kinetic_energy_percent": {"O": 85, "As": 14}}], "zero_point_energy_meV_per_atom": 62.5, "vibrational_free_energy_meV_per_atom": {"50 K": 62, "100 K": 59, "200 K": 46, "298 K": 25, "600 K": -77, "1000 K": -267}, "vibrational_entropy_J_per_K_mol_atoms": {"50 K": 2.9, "100 K": 8.0, "200 K": 17.2, "298 K": 24.4, "600 K": 39.4, "1000 K": 51.5}, "isochoric_heat_capacity_J_per_K_mol_atoms": {"50 K": 4.8, "100 K": 10.2, "200 K": 16.4, "298 K": 19.5, "600 K": 23.1, "1000 K": 24.2}, "isochoric_specific_heat_at_298_K_J_per_g_K": 0.475, "mean_on_site_force_constant_N_per_m": {"Ag": 61, "Ca": 126, "As": 760, "O": 241}, "rms_displacement_along_one_axis_at_298_K_Å": {"Ag": 0.14, "Ca": 0.09, "As": 0.078, "O": 0.11}, "rms_displacement_along_one_axis_at_0_K_Å": {"Ag": 0.05, "Ca": 0.049, "As": 0.036, "O": 0.062}, "rms_displacement_by_axis_at_298_K_Å": {"Ag": {"a": 0.172, "b": 0.104, "c": 0.135}, "Ca": {"a": 0.096, "b": 0.092, "c": 0.083}, "As": {"a": 0.075, "b": 0.073, "c": 0.086}, "O": {"a": 0.114, "b": 0.105, "c": 0.109}}}, "structure": {"cell": {"a": 5.834, "b": 9.414, "c": 7.067}, "sites": [["Ag", "4c", 0, 0.3139, 0.25], ["Ca", "4a", 0, 0, 0], ["As", "4c", 0, 0.6531, 0.25], ["O", "8f", 0, 0.2415, 0.5581], ["O", "8g", 0.2337, 0.5437, 0.25]], "relaxed_in": "r²SCAN", "starting_structure": "a calculated one from the Materials Project"}, "ground_state": {"method": "r²SCAN", "program": "dft", "energy_above_hull_meV_per_atom": 0, "magnetic_order": "none"}, "notes_on_the_results": {"notes": ["The zone's boundary is listed only where a wave doubles the cell. The softest mode there has 70% of its kinetic energy on Ag and 18% on O, and moves the atoms mostly along c."]}, "run_times": {"this_property": ["r²SCAN single point (14 atoms, 192 k-points): 26 s on 4 vCPUs (AMD EPYC).", "r²SCAN single point, 63 runs: from 11 s (14 atoms, 192 k-points) to 33 s (28 atoms, 96 k-points) on 16 vCPUs (AMD EPYC), summing to 25 min.", "r²SCAN DFPT permittivity and Born charges with their ground state (14 atoms, 96 k-points, further k-points of its own for the field's response): 17 s on 16 vCPUs (AMD EPYC).", "phonopy, phonon spectrum and thermal properties from given force constants (14 atoms): 5 s on 4 vCPUs (AMD EPYC).", "phonopy, phonon density of states from given force constants (14 atoms): 3 s on 4 vCPUs (AMD EPYC).", "phonopy, phonon dispersion from given force constants (14 atoms): 2 s on 4 vCPUs (AMD EPYC).", "Together these used 6.9 vCPU-hours."]}}